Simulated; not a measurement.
{"guest": "Ag", "face": "Ru(10-15)", "about": "Ag in place of Ru, from the face inwards. That bears on whether it gathers at the face of a growing film of Ru, or is buried in it. The face was cut from the crystal with a = 2.71, c = 4.28 Å. It has narrow (0001) terraces, between steps of both close-packed sorts.", "method": "Plane-wave PAW DFT in VASP 6.6.1, with its usual datasets at 450 eV. rev-vdW-DF2 made the structures, from the proposals of the learned potential PET-MAD. RPBE, BEEF-vdW and r²SCAN+rVV10 are single points on those, with all lengths scaled to each one's own lattice. The face is an ideal one, in a small cell with no other defect, and energies are electronic unless they say otherwise. The slab is Ru78, 9.6 Å thick with its lowest 21 atoms held, in a cell of 1.01 nm² by 23.3 Å. Its k-mesh is 2×3 shifted for structures and 3×4 shifted for energies, which are extrapolated from a Gaussian smearing of 0.2 eV, and have a dipole correction. The slab's runs have no spin, and each state was tested for a magnet from one start in rev-vdW-DF2. Against rev-vdW-DF2's, lengths are +0.9% in RPBE, +0.8% in BEEF-vdW, -0.3% in r²SCAN+rVV10. The guest is counted from solid Ag, and the atom that it replaces from solid Ru.", "search": "One Ru atom was replaced in each of 4 of its planes. At each site, PET-MAD relaxed 32 starts up to 1.5 Å off the site, and DFT the lowest one or two that stayed within 2.4 Å of it and left the other atoms on theirs. Any structure in which whole planes of the film had slid was set aside, even if lower, since these values are for the unfaulted film. The guest may be lower between the atoms, on top of the face, or where a neighbour has filled the site, none of which is sought here, and nor is any barrier.", "known_errors": ["Our check against measurements, mostly quoted ones, had only lone atoms in pure metals, with no halogen and only two on a lattice site. It added the interstitials' zero-point energies. For the deepest H's energy against the enthalpy of solution in the bulk, in 14 cases (H), rev-vdW-DF2 was off by a mean 0.11 eV (24% of their mean size), and by 21% in the changes between them, which met our mark. The first figure is 42% in RPBE, 52% in BEEF-vdW and 23% in r²SCAN+rVV10. For the face's state against the deepest, beside the enthalpy of segregation, in 15 cases (C, S, Si and H), rev-vdW-DF2 was off by a mean 0.29 eV (23% of their mean size), and by 56% in the changes between them, which missed our mark. The first figure is 25% in RPBE, 25% in BEEF-vdW and 30% in r²SCAN+rVV10. Those on a lattice site were off by 0.70 eV (50%) and 0.75 eV (79%), against measurements that we had marked beforehand as weak.", "In random samples, the differences between a case's states and tops moved by a mean 0.01 eV (1% of their mean size) and at most 0.10 eV, in 174 cases, with two more k-points each way in rev-vdW-DF2. Lone atoms' formation energies then moved by a mean 0.01 eV (1% of their mean size) and at most 0.14 eV, in 171 cases. The Bader charges' grid wasn't tested.", "Our DFT code, a second code with its own datasets, differed on the energies between states and tops by a mean 0.02 eV (1% of their mean size) and at most 0.14 eV, in 122 cases, and in r²SCAN+rVV10 by a mean 0.02 eV (1% of their mean size) and at most 0.15 eV, in 122 cases. It didn't repeat the formation energies.", "On lattice sites, a larger slab moved those differences in rev-vdW-DF2 by a mean 0.11 eV (13% of their mean size) and at most 0.53 eV, in 18 cases, and the formation energies by a mean 0.09 eV (5% of their mean size) and at most 0.59 eV, in 20 cases.", "Between the atoms, a larger slab moved those differences in rev-vdW-DF2 by a mean 0.08 eV (4% of their mean size) and at most 0.37 eV, in 9 cases, and the formation energies by a mean 0.05 eV (4% of their mean size) and at most 0.20 eV, in 9 cases.", "With three times the starts, on the same potential, 1 of 119 states and 1 of 15 tops were new or over 0.05 eV lower."], "sites": [{"site_under_the_outermost_atoms_Å": 0.0, "the_guest_lies": "in the site", "formation_energy_eV": {"rev-vdW-DF2": -0.34, "RPBE": -0.29, "BEEF-vdW": -0.31, "r²SCAN+rVV10": -0.29, "range": "0.05 eV, 16% of their mean size", "signs": "agree"}, "energy_over_that_at_3.9_Å_eV": {"rev-vdW-DF2": -2.02, "RPBE": -2.04, "BEEF-vdW": -2.08, "r²SCAN+rVV10": -2.04, "range": "0.06 eV, 3% of their mean size", "signs": "agree"}, "in_rev-vdW-DF2": {"move_off_the_site_Å": 0.35, "height_over_the_clean_face's_outermost_atoms_Å": 0.34, "nearest_neighbours_Å": {"Ru": [2.81, 2.81, 2.82, 2.82, 2.85, 2.86, 2.86]}, "bader_charge_e": -0.12, "largest_move_of_a_film_atom_Å": 0.08, "it_and_its_neighbours_Å": "Ag 0.00 0.00 0.34; Ru -0.23 2.78 -0.01; Ru 0.37 -2.77 -0.01; Ru -1.63 1.18 -1.63; Ru -1.34 -1.51 -1.63; Ru 0.72 0.08 -2.41; Ru 2.38 -1.13 -0.75; Ru 2.08 1.62 -0.75"}}, {"site_under_the_outermost_atoms_Å": 0.8, "the_guest_lies": "in the site", "formation_energy_eV": {"rev-vdW-DF2": 0.4, "RPBE": 0.44, "BEEF-vdW": 0.42, "r²SCAN+rVV10": 0.47, "range": "0.07 eV, 16% of their mean size", "signs": "agree"}, "energy_over_that_at_3.9_Å_eV": {"rev-vdW-DF2": -1.28, "RPBE": -1.3, "BEEF-vdW": -1.35, "r²SCAN+rVV10": -1.28, "range": "0.07 eV, 5% of their mean size", "signs": "agree"}, "in_rev-vdW-DF2": {"move_off_the_site_Å": 0.51, "height_over_the_clean_face's_outermost_atoms_Å": -0.3, "nearest_neighbours_Å": {"Ru": [2.76, 2.76, 2.76, 2.76, 2.81, 2.81, 2.95, 3.0, 3.0]}, "bader_charge_e": -0.12, "largest_move_of_a_film_atom_Å": 0.08, "it_and_its_neighbours_Å": "Ag 0.00 0.00 -0.30; Ru 1.89 1.60 -1.52; Ru 2.19 -1.16 -1.52; Ru -2.21 -1.63 -0.04; Ru -2.51 1.11 -0.04; Ru 0.07 -2.77 -0.76; Ru -0.53 2.72 -0.76; Ru 0.52 0.06 -3.21; Ru -1.77 1.15 -2.43; Ru -1.48 -1.51 -2.43"}}, {"site_under_the_outermost_atoms_Å": 2.3, "the_guest_lies": "in the site", "formation_energy_eV": {"rev-vdW-DF2": 1.84, "RPBE": 1.92, "BEEF-vdW": 1.92, "r²SCAN+rVV10": 1.92, "range": "0.08 eV, 4% of their mean size", "signs": "agree"}, "energy_over_that_at_3.9_Å_eV": {"rev-vdW-DF2": 0.16, "RPBE": 0.18, "BEEF-vdW": 0.14, "r²SCAN+rVV10": 0.17, "range": "0.04 eV, 25% of their mean size", "signs": "agree"}, "in_rev-vdW-DF2": {"move_off_the_site_Å": 0.06, "height_over_the_clean_face's_outermost_atoms_Å": -2.33, "nearest_neighbours_Å": {"Ru": [2.66, 2.66, 2.66, 2.67, 2.68, 2.71, 2.75, 2.76, 2.76, 2.77, 2.77, 2.78]}, "bader_charge_e": -0.1, "largest_move_of_a_film_atom_Å": 0.12, "it_and_its_neighbours_Å": "Ag 0.00 0.00 -2.33; Ru -0.12 1.45 -0.10; Ru 0.20 -1.44 -0.10; Ru -1.60 1.22 -4.08; Ru -1.30 -1.53 -4.08; Ru 2.21 0.24 -0.84; Ru 0.78 0.08 -4.93; Ru 2.11 1.60 -3.09; Ru 2.40 -1.12 -3.09; Ru -0.25 2.75 -2.30; Ru 0.34 -2.74 -2.30; Ru -2.03 -1.63 -1.37; Ru -2.34 1.16 -1.37"}}, {"site_under_the_outermost_atoms_Å": 3.9, "the_guest_lies": "in the site", "formation_energy_eV": {"rev-vdW-DF2": 1.68, "RPBE": 1.74, "BEEF-vdW": 1.77, "r²SCAN+rVV10": 1.75, "range": "0.09 eV, 5% of their mean size", "signs": "agree"}, "in_rev-vdW-DF2": {"move_off_the_site_Å": 0.04, "height_over_the_clean_face's_outermost_atoms_Å": -3.85, "nearest_neighbours_Å": {"Ru": [2.69, 2.71, 2.71, 2.74, 2.74, 2.75, 2.76, 2.76, 2.76, 2.76, 2.76, 2.76]}, "bader_charge_e": -0.12, "largest_move_of_a_film_atom_Å": 0.12, "it_and_its_neighbours_Å": "Ag 0.00 0.00 -3.85; Ru 2.24 0.24 -2.37; Ru -1.63 1.20 -5.65; Ru -1.33 -1.52 -5.65; Ru -2.09 -1.61 -3.09; Ru -2.39 1.12 -3.09; Ru 0.72 0.08 -6.50; Ru -0.17 1.38 -1.47; Ru 0.13 -1.38 -1.46; Ru 2.08 1.61 -4.69; Ru 0.29 -2.75 -3.87; Ru -0.31 2.75 -3.87; Ru 2.38 -1.12 -4.69"}}], "run_times": ["rev-vdW-DF2 single points on a crystal at several volumes in VASP, 2 runs (1 to 2 atoms): 347 to 370 s each on 16 vCPUs (AMD EPYC).", "RPBE single points on a crystal at several volumes in VASP, 2 runs (1 to 2 atoms): 27 to 45 s each on 16 vCPUs (AMD EPYC).", "BEEF-vdW single points on a crystal at several volumes in VASP, 2 runs (1 to 2 atoms): 384 to 414 s each on 16 vCPUs (AMD EPYC).", "r²SCAN+rVV10 single points on a crystal at several volumes in VASP, 2 runs (1 to 2 atoms): 118 to 132 s each on 16 vCPUs (AMD EPYC).", "a search with the learned potential PET-MAD, 5 runs (78 atoms): 59 to 95 s each on 16 vCPUs (AMD EPYC, Intel Xeon).", "rev-vdW-DF2 relaxation of a slab in VASP, with the learned potential PET-MAD choosing the steps, 6 runs (78 atoms): 1,882 to 2,507 s each on 16 vCPUs (AMD EPYC, Intel Xeon).", "rev-vdW-DF2 single point on a slab in VASP, with Bader's charges by critic2, 5 runs (78 atoms): 1,188 to 2,200 s each on 16 vCPUs (AMD EPYC, Intel Xeon).", "RPBE, BEEF-vdW and r²SCAN+rVV10 single points on a slab in VASP, 5 runs (78 atoms): 6,139 to 9,181 s each on 16 vCPUs (AMD EPYC, Intel Xeon).", "rev-vdW-DF2 test for spin in VASP, 5 runs (78 atoms): 2,540 to 4,174 s each on 16 vCPUs (AMD EPYC, Intel Xeon)."]}